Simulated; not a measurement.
{"formula": "Rb2Na2BaBi2", "space_group": "R-3m", "property": "electric field gradients and quadrupole couplings", "method": {"name": "r²SCAN+rVV10", "program": "dft", "known_error": "In our tests on 74 crystals, 83 quadrupole couplings of various elements lay typically 10% from the measured ones, and within 25% four times in five, though small ones can be far off."}, "notes": ["The gradients are for atoms at rest. Vzz is the tensor's principal value of largest size. A coupling is the size of eQVzz/h, for the isotope's tabulated quadrupole moment Q (Stone, IAEA, INDC(NDS)-0833, 2021, and for Bi arXiv:2503.19488). The gradients are calculated with harder PAW data than usual, which can change the gradients at elements other than Bi by about a tenth.", "Spin–orbit coupling is left out, which can move the gradients at and beside Bi. In our tests it moved some heavy elements' by next to nothing, and Bi's in Bi₂Se₃ by over half.", "The remaining notes are on the crystal's structure and ground state.", "The ground state's two gaps alone don't show whether spin–orbit coupling has inverted the bands.", "Without spin–orbit coupling, the gap in r²SCAN+rVV10 of a compound of Pb, Bi or Po can be far wider than the real one, as it is in PbTe and Bi₂Te₃.", "With spin–orbit coupling a gap in r²SCAN+rVV10 is usually too narrow, unless the bands are inverted, so it needn't be nearer the real one than the gap without."], "structure": {"cell": {"a": 5.588, "c": 30.134}, "sites": [["Rb", "6c", 0, 0, 0.1336], ["Na", "6c", 0, 0, 0.3887], ["Ba", "3a", 0, 0, 0], ["Bi", "6c", 0, 0, 0.2668]], "relaxed_in": "r²SCAN+rVV10", "starting_structure": "a calculated one from the Alexandria database"}, "values": {"sites": {"Rb": {"Vzz_1e21_V_per_m2": -1.34, "asymmetry": 0.0, "isotope": "87Rb", "quadrupole_coupling_size_MHz": 4.34, "highest_NQR_line_MHz": 2.17}, "Na": {"Vzz_1e21_V_per_m2": 0.92, "asymmetry": 0.0, "isotope": "23Na", "quadrupole_coupling_size_MHz": 2.3, "highest_NQR_line_MHz": 1.15}, "Ba": {"Vzz_1e21_V_per_m2": 4.34, "asymmetry": 0.0, "isotope": "137Ba", "quadrupole_coupling_size_MHz": 24.8, "highest_NQR_line_MHz": 12.4}, "Bi": {"Vzz_1e21_V_per_m2": 1.69, "asymmetry": 0.0, "Vzz_axis": "along c", "isotope": "209Bi", "quadrupole_coupling_size_MHz": 17.3, "highest_NQR_line_MHz": 2.88}}}, "ground_state": {"method": "r²SCAN+rVV10", "program": "dft", "energy_above_hull_meV_per_atom": 24, "magnetic_order": "none"}, "notes_on_the_results": {"notes": ["By Löwdin's projections, Bi's p orbital along the axis of Vzz holds 1.52 electrons, and the two across it 1.48 each on average. These counts move charge from anions to cations, so they compare only between sites with like neighbours, and to about 0.03 electron. In our tests an imbalance of under 0.2 electron followed the gradient poorly."]}, "run_times": {"this_property": ["r²SCAN+rVV10 single point with electric field gradients (7 atoms, 196 k-points, 800 eV cutoff): 1.9 min on 4 vCPUs (Intel Xeon).", "r²SCAN+rVV10 single point (7 atoms, 196 k-points): 32 s on 4 vCPUs (Intel Xeon).", "Together these used 9.8 vCPU-minutes."]}}